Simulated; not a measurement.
{"material": "amorphous Ge₆₈Si₁₇Al₁₅ oxide", "family": "optical oxide films and glasses", "design": {"base": "Ge", "second": "Si", "second_percent": 17, "third": "Al", "third_percent": 15, "fourth": null, "fourth_percent": 0}, "nominal_atomic_percent": {"Al": 5.13, "Ge": 23.25, "O": 65.81, "Si": 5.81}, "method": "The learned potential PET-MAD-S 1.6 cooled 6 melts of about 100 atoms (starting temperature 3400 to 3700 K) at 75 to 82 K/ps, with its pressure corrected to DFT's, to 45% of their starting temperature, and then to 300 K in a few ps. r²SCAN+rVV10 then relaxed each glass's atoms and volume at 0 K. Springs kept the hot anions from pairing. So fast a quench leaves more disorder than a real glass has, and the composition may really crystallise or unmix. VASP then calculated the cells in r²SCAN+rVV10 at one k-point, without spin. A cell counts as relaxed if no force is over 0.15 eV/Å. A learned potential proposes how the ions follow a strain or a field, and directions in which it slides are pinned. That can leave one cell's modulus a fifth too high. The moduli are Voigt's averages, an upper bound. Neighbours are counted within 1.32 times the cation's usual distance to its three nearest anions, and their means are over the cations. The mean bond length averages each kind of bond's median. The formation energy is from the elements' crystals and molecules, whose runs had their own cutoff and k-meshes, with no correction. The electrons' responses are plain r²SCAN's. The spectrum is of independent electrons on a finer mesh, with the empty bands raised by HSE06's shift. Tauc's line is fitted where α is 30,000 to 200,000 per cm, and no gap is given where it ends well below the cells' lowest transitions. The index is at 633 nm, from ε∞ in a finite field, with that spectrum's dispersion.", "check_against_measurements": {"summary": "Against measurements on dense films and bulk glasses of oxides and oxynitrides, this method's mean error, and its root-mean-square error in a change, were: density 1% low and 5% (45 cases); Young's modulus 18% low and 21% (29 cases); index 1% high and 3% (34 cases); dielectric constant κ 3% low and 37% (76 cases); Tauc gap 13% low and 23% (31 cases, and 1 with no value). Over amorphous materials of all sorts, they were 1% high and 2% for 50 bond lengths, and 1% high and 13% for 53 coordination numbers. No formation energy or thermal conductivity was compared.", "properties": {"density": {"bar": "met", "least_change_taken_as_resolved": "12%"}, "Young's modulus": {"bar": "missed, with an error in a change of 21% (23% among films), against a bar of 11% and 64% for predicting no change", "least_change_taken_as_resolved": "26%"}, "refractive index": {"bar": "missed, with an error in a change of 4.1% among films, against a bar of 3.5% and 19% for predicting no change", "least_change_taken_as_resolved": "7%"}, "dielectric constant κ": {"bar": "missed, with an error in a change of 37% (45% among films), against a bar of 15% and 90% for predicting no change", "least_change_taken_as_resolved": "57%"}, "Tauc gap": {"bar": "missed, with an error in a change of 23%, against a bar of 9% and 39% for predicting no change", "least_change_taken_as_resolved": "26%"}, "mean bond length": {"bar": "missed, with an error in a change of 2.7% among films, against a bar of 2% and 22% for predicting no change", "least_change_taken_as_resolved": "4%"}, "mean coordination number": {"bar": "missed, with an error in a change of 13% (15% among films), against a bar of 10% and 69% for predicting no change", "least_change_taken_as_resolved": "17%"}}}, "density_g_per_cm3": {"mean": 3.252, "standard_error": 0.098, "cells": 6}, "youngs_modulus_gpa": {"mean": 49.299, "standard_error": 4.09, "cells": 6}, "refractive_index": {"mean": 1.602, "standard_error": 0.02, "cells": 4}, "static_dielectric_constant": {"mean": 5.464, "standard_error": 0.277, "cells": 4}, "tauc_gap_ev": {"mean": 4.912, "standard_error": 0.089, "cells": 4}, "mean_coordination": {"mean": 4.02, "standard_error": 0.015, "cells": 6}, "mean_bond_length_angstrom": {"mean": 1.728, "standard_error": 0.001, "cells": 6}, "formation_energy_ev_per_atom": {"mean": -2.092, "standard_error": 0.011, "cells": 6}, "reuss_lower_bound_on_youngs_modulus_gpa": 41.945, "neighbours": {"Al": {"O": {"number": 4.033, "median_distance_angstrom": 1.747}}, "Ge": {"O": {"number": 4.022, "median_distance_angstrom": 1.75}}, "O": {"Al": {"number": 0.308, "median_distance_angstrom": 1.747}, "Ge": {"number": 1.422, "median_distance_angstrom": 1.75}, "Si": {"number": 0.356, "median_distance_angstrom": 1.621}}, "Si": {"O": {"number": 4.0, "median_distance_angstrom": 1.621}}}, "spectrum": {"note": "Near and below the gap it includes the defect states that so fast a quench leaves.", "photon_energy_ev": [3.9, 4.4, 4.9, 5.4, 5.9, 6.4, 6.9, 7.4, 7.9], "epsilon_2": [0.0, 0.004, 0.029, 0.096, 0.242, 0.55, 0.834, 1.102, 1.208]}, "notes_on_the_results": {"remarks": ["HSE06's highest filled and lowest empty levels at Γ, which may be a defect's, lie 4.40, 4.51, 4.75, 4.78 eV apart in the cells. It puts the six levels on each side of the gap 1.32 eV further apart, on average, than r²SCAN does.", "Tauc's line is fitted to the cells' mean r²SCAN spectrum of independent electrons, raised by that much, where α is 30,000 to 200,000 cm⁻¹. α first reaches 10,000 cm⁻¹ at 5.25 eV and 100,000 cm⁻¹ at 6.45 eV.", "The cells' own indices are 1.614, 1.558, 1.585, 1.651, and those cells' mean density is 3.323 g/cm³."]}, "run_times": ["melt and quench on the learned potential PET-MAD-S 1.6 (with VASP's single points, to correct its pressure), 6 runs (97 to 102 atoms): 5,889 to 11,684 s each on 4 vCPUs (AMD EPYC).", "r²SCAN+rVV10 relaxation in VASP, 6 runs (97 to 102 atoms): 594 to 2,361 s each on 16 vCPUs (AMD EPYC, Intel Xeon).", "r²SCAN response to a field in VASP, 4 runs (97 to 102 atoms): 2,310 to 3,250 s each on 16 vCPUs (AMD EPYC, Intel Xeon).", "r²SCAN response to a field in VASP (again, by damped steps, as the Born charges had missed their sum rule), 3 runs (97 to 102 atoms): 3,997 to 4,793 s each on 16 vCPUs (AMD EPYC).", "r²SCAN+rVV10 force constants in VASP, 4 runs (97 to 102 atoms): 856 to 2,110 s each on 16 vCPUs (AMD EPYC).", "r²SCAN+rVV10 elastic constants in VASP, 6 runs (97 to 102 atoms): 2,198 to 4,895 s each on 16 vCPUs (AMD EPYC, Intel Xeon).", "HSE06 levels in VASP, 4 runs (97 to 102 atoms): 253 to 390 s each on 16 vCPUs (AMD EPYC, Intel Xeon).", "r²SCAN optical spectrum in VASP, 4 runs (97 to 102 atoms): 743 to 1,505 s each on 16 vCPUs (AMD EPYC, Intel Xeon)."]}